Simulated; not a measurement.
{"formula": "PaOS", "space_group": "P4/nmm", "property": "magnetic ground state among collinear orders", "method": {"name": "r²SCAN", "program": "dft", "known_error": "On compounds of Ce, Yb and the actinides in our tests, it told rightly whether a magnet has a net moment or is an antiferromagnet in 29 of 41, and gave moments to 30 of 43 that have no magnetic order. Its competing phases and elements may have used any of our builds. Put on one zero, their energies agreed within 0.13 meV per atom in nine of ten, but about one magnetic run in fifty ended in another state."}, "notes": ["The moments are spins alone, and a site's is that within a sphere whose radius is about 0.4 of its atom's shortest bond.", "The values with spin–orbit coupling rest on a further run, with no atom moved and the spins started along c. All the others leave it out.", "Few compounds of Pa have been made, so a missing competing phase is likelier than usual.", "A partly filled 5f shell has several states in r²SCAN, and a calculation can end in one that is up to 0.1 eV per atom above the lowest, with another gap and another ranking of the magnetic orders.", "The moments on protactinium are the spins alone, without the orbital moment, which opposes the spin and is usually as large or larger. The real moments on protactinium, and their order, may be quite different, or they may vanish.", "r²SCAN puts the filled 5f levels of protactinium too high and the empty ones too low, so the real gap may be much wider than r²SCAN's.", "The ground state's two gaps alone don't show whether spin–orbit coupling has inverted the bands.", "With spin–orbit coupling a gap in r²SCAN is usually too narrow, unless the bands are inverted, so it needn't be nearer the real one than the gap without."], "caution": "Some of these results are doubtful; see the notes after them.", "structure": {"origin_choice": 2, "cell": {"a": 3.815, "c": 6.809}, "sites": [["Pa", "2c", 0.25, 0.25, 0.2047], ["O", "2a", 0.75, 0.25, 0], ["S", "2c", 0.25, 0.25, 0.6384]], "relaxed_in": "r²SCAN", "starting_structure": "a calculated one from the Alexandria database"}, "values": {"magnetic_order": "antiferromagnetic", "kind_of_order_is_decided_in_this_method": true, "net_moment_μB_per_formula_unit": 0.0, "site_moments_μB": {"Pa": [0.6, -0.6]}, "with_spin_orbit": {"sizes_of_spin_moments_μB": {"Pa": 0.5}}, "without_it_on_the_same_k_points": {"sizes_of_spin_moments_μB": {"Pa": 0.6}}}, "ground_state": {"method": "r²SCAN", "program": "dft", "energy_above_hull_meV_per_atom": 0}, "notes_on_the_results": {"notes": ["By their coarse meshes of k-points, the list's energies can be several meV off.", "Spins are opposed in half of the Pa–Pa pairs at 3.81 Å and in half at 3.88 Å. The spins form (100) layers 1.9 Å apart, two up and two down.", "This is the lowest state found from 15 collinear starts. The list's distances and energies, per Pa, are from rougher runs with fewer k-points, on the structure to which parallel spins first relaxed. With the two compared states relaxed and with the full k-points, this state lies 7.2 meV per Pa below parallel spins. The order that is lowest in the list ends 0.2 meV per Pa above this one. The list leaves out further states, from +1.3 up. In the list, the states at −3.6, −0.7 and 0 are metals.", "The starting structure's symmetry leaves electrons in a partly filled degenerate level, which this order's lower symmetry splits. Parallel spins weren't found with the same distortion, so the small difference between the two may hold more than a coupling of the spins.", "Spin–orbit coupling, which the search of orders leaves out, splits an f shell's levels by itself, so the real crystal may gain nothing by distorting.", "In its magnetic order, a distortion strains the crystal by up to 0.7% and shifts atoms by up to 0.05 Å, which is averaged out in the structure that is given. Before that averaging, Pa has 4 O (1 at 2.34, 1 at 2.35 and 2 at 2.38 Å)."]}}